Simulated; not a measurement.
{"property": "capture of carriers at a defect's level", "host": "monoclinic ZrO₂", "formula": "ZrO2", "space_group": "P2_1/c", "defect": "C on a site of O", "symbol": "C_O", "level": "(0/-1)", "lies_on": "site 1 of O's 2 kinds (4 Zr at a mean 2.21 Å in the crystal)", "method": "Every value is calculated by DFT, and not measured, in our plane-wave PAW DFT code. Each is under its method's name: the screened hybrid HSE06; DD-r²SCAN, which is r²SCAN with a share of 1/ε∞ = 0.206 of unscreened exact exchange; the middle-range hybrid HISS; or plain r²SCAN, whose gap is too narrow. The cell has 144 sites, on r²SCAN's lattice, with one mean-value k-point and smooth cutoffs centred on 510 eV (HSE06 and HISS) and 540 eV (DD-r²SCAN and r²SCAN). Each charge's start came from a search of many sites, shapes and spins in r²SCAN and HSE06, on an earlier build. HSE06 relaxed those starts. To find two states that a downhill path joins, one charge's structure is then given the other charge and relaxed. Each method relaxed both states at those spins, and followed each along the line through the minima, with closed shells kept unpolarised. Lower electronic states were searched for at both minima's structures, and not at the other points. The points take a looser SCF tolerance than the default, which moved a test's energy by under 0.2 meV. Where the carrier leaves its orbital on the defect, the difference of the two curves is extended as a straight line. Levels have Kumagai and Oba's correction (Phys. Rev. B 89, 195205), and count from that method's own band edges. The ions beyond the cell are added, as a second vibration that a point charge displaces, to the relaxation energies, Huang–Rhys factors, light, barriers and cross-sections. Cross-sections follow Alkauskas, Yan and Van de Walle (Phys. Rev. B 90, 075202), on each method's anharmonic curves. All take HSE06's electron–phonon coupling with the bands within 26 meV of the edge, uncorrected for the cell's charge, and a point charge's Sommerfeld factor at HSE06's harmonic mean mass. That analysis is by our own code. There is no spin–orbit coupling, dispersion term, vibrational entropy or narrowing of the gap by vibrations.", "lab_check": {"result": "This kind missed most of the marks that were set before it was compared with measurements. Only its levels passed. The figures are HSE06's, mostly for Si, Ge and GaN, and no gate oxide or silicon nitride was checked.", "levels": "Passed in HSE06 and DD-r²SCAN, and missed in the other two. 55 of 57 were found, and missed by 0.13 eV on average (10% of the gap), and by up to 0.67. DD-r²SCAN's missed by 0.13, HISS's by 0.18 and r²SCAN's by 0.28. Differences within a host missed by 0.14 eV, which is 90% of their mean size, though those over 0.2 eV had the right sign in 93% of pairs. The only three in oxides (Ga₂O₃ and ZnO) were all about 0.4 eV too shallow (34 to 71% of their depth). HSE06's gaps of GaN and AlN are 8% too narrow, and the other hybrids' 5 to 16% too wide. Oxides' gaps may be further off.", "relaxation_energies": "Missed. 20 were too large by 0.17 eV on average (53% of the measured mean), as an offset and not a factor, and the other hybrids' were larger still. In GaN about 0.07 eV of that comes from how the measured ones are defined. Changes within a host were good to 28%, and those over 0.1 eV had the right sign in 96% of pairs. Ten phonon energies were 37% too low, largely as they leave out the ions beyond the cell.", "light": "Missed. All 16 energies were too low, by 0.45 eV on average (17%; DD-r²SCAN's missed by 12% and HISS's by 11%) and by up to 1.3 in ZnO, though changes over 0.2 eV within a host all had the right sign. Ten widths in GaN were within 11% on average, but their order was unreliable.", "cross_sections": "Missed badly. 30 of 44 got a value. The 16 that release under three times their relaxation energy were off by a median factor of 10, and by up to 10⁵. The other 14 were off by a median factor of about 6,000, and by up to 10¹⁰ or more, nearly all too low, as were all 7 at attractive centres.", "barriers": "Missed. The cross-sections' own had a value for only 11, which missed by 0.02 eV on average, or as much as their size. Of the 16 classical barriers on the curves, 8 were under 0.1 eV, and the rest were 0.12 to 2.3 eV. So a high barrier or a small cross-section here doesn't show that the real capture is slow."}, "known_error": "A random sample, of 69 levels of 25 defects, was repeated in HSE06 in a cell about twice as large, at one k-point. In gaps over 2 eV the levels moved by 0.3% of the gap on average, the relaxation energies by 1.5% of their mean and the barriers by 5% of theirs. In narrower gaps those were 1.3%, 7% and 27%, the last mostly in a few cases. Cross-sections typically moved under twofold, but at worst by over 10⁵ (in Ge). By the later, fuller set of those repeats, about one in nine distances between the minima, and one in seven Huang–Rhys factors, moved by 10% or more. Searching 26 crossings in all coordinates changed their barriers by about 20% of their mean, and lowered 5 by over 0.1 eV. In a small cell, VASP's HSE06 repeated 172 sums of the two relaxation energies to 0.3% of their mean in the wider gaps, and to 0.5% in the narrower. In one more it ended in another electronic state, and was 55% higher. A barrier that rests on an extended curve is rough. Searching 61 defects again, with three times the random moves, found a lower state at 7 of their 183 stable charges (4%).", "definitions": "Q is the mass-weighted distance along the straight line from the higher charge's minimum (x = 0) to the lower's (x = 1). A charge's relaxation energy is its energy at the other's structure above its own minimum. Its phonon energy is from the cell's curvature along Q about that minimum, and its Huang–Rhys factor counts the phonons in its relaxation. A barrier on the curves is the least classical energy at which the two states meet, with the carrier at its band's edge. Tunnelling or a crossing off the line can make a real activation energy far lower, and a repulsive centre's field adds to it. Marcus's is (released − λ)²/4λ, for the mean relaxation energy λ, where the two are within twofold. A capture is inverted if it releases more than the final charge's relaxation energy. Light's energies are vertical ones, between the level and that band's edge. They're given where they lie in the gap and both charges keep the carrier on the defect, and don't show that it glows. A width is at half height, for a Gaussian. It takes one vibration along the line for all those in the cell, and so is narrower than they would give wherever soft and stiff ones both take part. A cross-section is for direct capture by many phonons alone, into one final structure, and is the coefficient over √(3kT/m), with the density-of-states mass. It leaves out capture through excited or hydrogen-like states, other vibrations, Auger capture and light, so a real one can be far larger. The carrier is taken to be in its band, though many oxides trap holes by themselves. A host's atom between the sites, with an empty site beside it, has sometimes just swung aside by about 1 Å, with its bonds whole. A small v is a vacancy.", "notes_with_values_in_HSE06_unless_they_name_another_method": ["In this host HSE06 traps a hole with no defect, about 0.18 eV from its band's edge. So a defect binds one only by as much as its level is deeper than that.", "Some of these results are doubtful; see the notes after them."], "band_gap_eV": {"HSE06": 5.29, "DD-r²SCAN": 6.01, "HISS": 6.14, "r²SCAN": 4.15}, "level_above_valence_band_eV": {"HSE06": 2.5, "DD-r²SCAN": 2.63, "HISS": 2.96, "r²SCAN": 1.47}, "distance_between_the_minima_u½Å": {"HSE06": 6.0, "DD-r²SCAN": 5.91, "HISS": 5.98, "r²SCAN": 5.8}, "longest_move_of_an_atom_Å": {"HSE06": 0.95, "DD-r²SCAN": 0.93, "HISS": 0.96, "r²SCAN": 0.88}, "part_of_each_relaxation_energy_from_ions_beyond_the_cell_eV": 0.27, "states": [{"charge": 0, "net_spin_μB": 0, "structure_in_HSE06": "One C lies on a 4-fold site of O, with 1 O at 1.54 Å and 4 Zr at 2.22 to 2.29 Å. Of the host's other atoms, these have drawn apart: Zr–O from 2.26 to 3.14 Å.", "relaxation_energy_eV": {"HSE06": 1.64, "DD-r²SCAN": 1.6, "HISS": 1.66, "r²SCAN": 1.25}, "phonon_energy_meV": {"HSE06": 50, "DD-r²SCAN": 48, "HISS": 51, "r²SCAN": 43}, "Huang_Rhys_factor": {"HSE06": 31.0, "DD-r²SCAN": 31.0, "HISS": 30.0, "r²SCAN": 26.0}}, {"charge": -1, "net_spin_μB": 1, "structure_in_HSE06": "One C lies on a 4-fold site of O, with 4 Zr at 2.17 to 2.28 Å and 4 O at 2.68 to 2.69 Å.", "relaxation_is_a_rough_one_from_an_extended_curve_in": "HSE06, DD-r²SCAN, HISS and r²SCAN", "relaxation_energy_eV": {"HSE06": 3.9, "DD-r²SCAN": 4.18, "HISS": 4.27, "r²SCAN": 3.78}, "phonon_energy_meV": {"HSE06": 38, "DD-r²SCAN": 39, "HISS": 40, "r²SCAN": 38}, "Huang_Rhys_factor": {"HSE06": 98.0, "DD-r²SCAN": 100.0, "HISS": 100.0, "r²SCAN": 97.0}}], "electron_capture": {"reaction": "C_O(0) + e⁻ → C_O(-1)", "centre": "neutral", "energy_released_eV": {"HSE06": 2.79, "DD-r²SCAN": 3.38, "HISS": 3.17, "r²SCAN": 2.68}, "barrier_rests_on_an_extended_curve_in": "HSE06, DD-r²SCAN, HISS and r²SCAN", "barrier_on_the_curves_eV": {"DD-r²SCAN": 0.07}, "absorbed_light_that_frees_the_carrier_eV": {"HSE06": 4.43, "DD-r²SCAN": 4.98, "HISS": 4.84, "r²SCAN": 3.93}, "direct_multiphonon_cross_section_at_300_K_cm²": {"HSE06": 2.8e-17, "DD-r²SCAN": 5e-16, "HISS": 4.2e-17, "r²SCAN": 5.4e-17}, "its_range_among_the_hybrids_in_decades": 1.3, "in_HSE06": {"coupling_eV_per_u½Å": 0.0078, "coupling_taken_at": "C_O(-1)", "Sommerfeld_factor_at_300_K": 1.0, "coefficient_at_300_K_cm³_per_s": 1.9e-10, "cross_section_cm²": {"150 K": 3.3e-18, "450 K": 8.7e-17}, "its_activation_energy_near_300_K_eV": 0.08}}, "hole_capture": {"reaction": "C_O(-1) + h⁺ → C_O(0)", "centre": "attractive", "energy_released_eV": {"HSE06": 2.5, "DD-r²SCAN": 2.63, "HISS": 2.96, "r²SCAN": 1.47}, "barrier_on_the_curves_eV": {"HSE06": "not found, as the level stops moving", "DD-r²SCAN": "not found, as the level stops moving", "HISS": "not found, as the level stops moving", "r²SCAN": 0.04}, "emitted_light_eV": {"HSE06": 0.86, "DD-r²SCAN": 1.03, "HISS": 1.3, "r²SCAN": 0.22}, "no_cross_section": "The curves give none."}, "agreement_between_methods": {"the_level_lies": {"in the gap's lower half": "HSE06, DD-r²SCAN, HISS and r²SCAN"}, "the_electron's_capture_is": {"not inverted": "HSE06, DD-r²SCAN, HISS and r²SCAN"}, "the_hole's_capture_is": {"inverted": "HSE06, DD-r²SCAN, HISS and r²SCAN"}, "range_of_λ_among_the_hybrids_as_percent_of_its_mean": 7}, "atoms_in_HSE06": {"orbital_that_takes_the_carrier": "By Löwdin's projections at x = 0.5 and one k-point, which can make like atoms differ, it has 48% on C1 (mostly p), 15% on O1 (mostly p), 8% on Zr1 (mostly d), 6% on Zr3 (mostly d) and 5% on Zr4 (mostly d), and 1% on the half of the atoms that is furthest from the defect.", "bonds_and_near_distances_that_change_most_Å_from_0_to_-1": ["O1–C1 1.539 → 2.695", "Zr6–O1 3.144 → 2.240", "O1–Zr5 2.841 → 2.252", "O4–Zr7 2.440 → 2.291", "O5–Zr8 2.416 → 2.273", "O5–Zr9 2.383 → 2.255"], "columns": "atom | place at x = 0, in Å from the defect's middle | move to x = 1, in Å | moments at x = 0 and 1, in μB | Bader charges likewise", "nearest_atoms": ["C1 | 0.00 0.00 0.00 | 0.08 -0.05 -0.22 | 0.00 0.54 | -1.04 -1.54", "O1 | -0.27 0.06 1.51 | 0.00 -0.17 0.94 | 0.00 0.03 | -1.21 -1.39", "Zr1 | -0.54 1.48 -1.57 | 0.02 0.02 -0.05 | 0.00 0.04 | 2.62 2.60", "Zr2 | -1.03 -1.76 0.92 | 0.09 0.17 0.11 | 0.00 0.03 | 2.63 2.64", "Zr3 | 1.66 -1.14 -1.09 | 0.06 -0.01 -0.07 | 0.00 0.06 | 2.61 2.60", "Zr4 | 1.47 1.14 1.34 | -0.18 -0.15 0.06 | 0.00 0.14 | 2.64 2.63", "O2 | 0.64 2.63 0.04 | -0.01 -0.06 0.01 | 0.00 0.02 | -1.39 -1.39", "O3 | 2.60 -0.41 0.68 | -0.04 -0.04 0.02 | 0.00 0.01 | -1.33 -1.33", "O4 | 0.10 -2.53 2.67 | 0.07 -0.13 0.01 | 0.00 0.00 | -1.41 -1.39", "Zr5 | -1.45 1.54 3.64 | 0.07 -0.09 0.01 | 0.00 0.00 | 2.70 2.73", "Zr6 | 0.96 -1.22 4.11 | -0.10 0.06 -0.04 | 0.00 0.00 | 2.72 2.73", "Zr7 | 1.32 -4.25 1.44 | -0.03 0.02 0.00 | 0.00 0.00 | 2.72 2.73", "O5 | -0.66 -0.05 4.84 | -0.05 0.01 0.22 | 0.00 0.00 | -1.41 -1.39", "Zr8 | -1.83 -1.62 6.25 | 0.01 0.01 0.03 | 0.00 0.00 | 2.72 2.73", "Zr9 | 0.44 1.01 6.67 | -0.01 -0.01 0.04 | 0.00 0.00 | 2.73 2.73"]}, "curves_in_HSE06": {"columns": "x | Q in u½Å | the cell's energy in eV above its own minimum, of C_O(0) | of C_O(-1). Brackets mark a point that the curve leaves out, as one charge's electrons are changing their state there or before it, and a dash one that wasn't obtained.", "points": ["-0.35 | -2.12 | 2.684 | (5.552)", "-0.29 | -1.72 | 1.465 | (4.330)", "-0.21 | -1.25 | 0.630 | (3.494)", "-0.16 | -0.94 | 0.314 | (3.176)", "0.00 | 0.00 | 0.000 | (2.850)", "0.12 | 0.75 | 0.102 | (2.786)", "0.25 | 1.50 | 0.313 | 2.320", "0.38 | 2.25 | 0.546 | 1.720", "0.50 | 3.00 | 0.763 | 1.160", "0.62 | 3.75 | 0.951 | 0.690", "0.75 | 4.50 | 1.113 | 0.327", "0.88 | 5.25 | 1.245 | 0.088", "1.00 | 6.00 | 1.372 | 0.000", "1.16 | 6.96 | 1.719 | 0.178", "1.29 | 7.73 | 2.275 | 0.634", "1.42 | 8.48 | 3.157 | 1.433", "1.54 | 9.22 | 4.430 | 2.637"]}, "host_crystal": {"primitive_cell_Å": ["5.1534 0.0000 -0.0098", "0.0000 5.2249 0.0000", "-0.8617 0.0000 5.2606"], "supercell_matrix": [[-1, -2, -1], [1, -2, 1], [-2, 1, 1]], "nearest_image_Å": 12.5, "means_over_directions_in_r²SCAN": {"optical_permittivity": 4.86, "static_permittivity": 20.1, "mean_longitudinal_optical_phonon_meV": 87}, "masses_of_one_band_and_valley_in_HSE06": {"electron": {"density_of_states": 3.1, "harmonic_mean": 1.4}, "hole": {"density_of_states": 3.3, "harmonic_mean": 2.6}}}, "notes_on_the_results": {"notes_with_values_in_HSE06_unless_they_name_another_method": ["This C_O(0) lies 0.59 eV above the lowest that was found at that charge, and so is metastable. The level between the two charges' lowest states is at 3.09 eV from the valence band's edge.", "C_O(0) is never the lowest charge (a negative U), by at least 0.09 eV: +3 and -2 are equal at 2.99 eV from the valence band's edge, though their lowest states and its own aren't all on one kind of site.", "At the other charge's structure C_O(0) has a lower electronic state than the one whose values are given: by 0.71 eV in HSE06 (net spin 2 μB), 0.93 eV in DD-r²SCAN (net spin 2 μB), 0.88 eV in HISS (net spin 2 μB) and 0.69 eV in r²SCAN (net spin 2 μB).", "C_O(-1) is never the lowest charge (a negative U), by at least 0.20 eV: +3 and -2 are equal at 2.99 eV from the valence band's edge, though their lowest states and its own aren't all on one kind of site.", "In HSE06, DD-r²SCAN and HISS the level stops moving along the line before it reaches the valence band. An excited state, which an extended curve may follow, or other motions could still take it there, so this doesn't show that holes are captured slowly.", "In HSE06, DD-r²SCAN and HISS the carrier changes its orbital on the defect between the minima. The curves keep to one orbital, so barriers beyond that change are less sure.", "In HSE06, DD-r²SCAN, HISS and r²SCAN an atom moves by over 0.6 Å, so one straight vibration describes the change only roughly."]}, "run_times": ["HSE06 relaxation and search for lower electronic states in our DFT code, 4 runs (144 atoms): 23 to 38 s each on one H100.", "HSE06 in our DFT code: both charges' relaxations, the points of both curves, and the searches for lower electronic states (144 atoms): 293 s on one H100.", "HSE06 relaxation of the perfect supercell, and band edges in the primitive cell, in our DFT code (144 atoms): 16 s on one H200.", "HSE06 electron–phonon couplings with the band edges in our DFT code (144 atoms): 102 s on one H100.", "DD-r²SCAN in our DFT code: both charges' relaxations, the points of both curves, and the searches for lower electronic states (144 atoms): 382 s on one H100.", "DD-r²SCAN relaxation of the perfect supercell, and band edges in the primitive cell, in our DFT code (144 atoms): 24 s on one H200.", "HISS in our DFT code: both charges' relaxations, the points of both curves, and the searches for lower electronic states (144 atoms): 376 s on one H100.", "HISS relaxation of the perfect supercell, and band edges in the primitive cell, in our DFT code (144 atoms): 33 s on one H200.", "r²SCAN in our DFT code: both charges' relaxations, the points of both curves, and the searches for lower electronic states (144 atoms): 1,274 s on 32 vCPUs (AMD EPYC 9755).", "r²SCAN relaxation of the perfect supercell, and band edges in the primitive cell, in our DFT code (144 atoms): 12 s on 32 vCPUs (AMD EPYC)."]}